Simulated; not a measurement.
{"formula": "MgGaAlO4", "space_group": "Imma", "property": "relaxed structure and formation energy", "method": {"name": "r²SCAN", "program": "dft", "known_error": "On oxides and halides in our tests, it missed measured formation enthalpies by 0.07 eV per atom and volumes by 1% on average. Its competing phases and elements may have used any of our builds. Put on one zero, their energies agreed within 0.13 meV per atom in nine of ten, but about one magnetic run in fifty ended in another state."}, "notes": ["A learned potential took the relaxation's first steps, and DFT finished it. No distortion of lower symmetry was looked for, except any that an order of spins or orbitals brings, so the crystal may be unstable against one.", "The hull is built from a list of measured and predicted phases of these elements, in the same method. Most of those were relaxed by a learned potential and then loosely by DFT, which in a few left the potential's cell as it was.", "A label such as O1 counts that element's sites, in the structure's order.", "The gap in r²SCAN is typically 20 to 30% too narrow, by our tests."], "values": {"formation_energy_eV_per_atom": -2.822, "energy_above_hull_meV_per_atom": 18, "cohesive_energy_eV_per_atom": 5.61, "band_gap_eV": 4.18, "gap_is_direct": false, "least_direct_gap_eV": 4.2, "density_g_per_cm3": 4.55, "volume_Å3_per_atom": 9.64, "magnetic_order": "none", "dimensions_of_bonding": 3, "is_polar": false, "nearest_neighbours_Å": {"Ga–O": 1.85, "Al–O": 1.88, "Mg–O": 2.01}, "neighbours": {"Mg": "6 O (4 at 2.01 and 2 at 2.05 Å) [MgO₆ octahedron, angles 83 to 97°]", "Ga": "4 O (2 at 1.85 and 2 at 1.90 Å) [GaO₄ tetrahedron]", "Al": "6 O (2 at 1.88 and 4 at 1.95 Å) [AlO₆ octahedron, angles 84 to 96°]", "O1": "1 Ga at 1.85 Å, 1 Al at 1.88 Å and 2 Mg at 2.01 Å", "O2": "1 Ga at 1.90 Å, 2 Al at 1.95 Å and 1 Mg at 2.05 Å"}, "shortest_distances_of_other_pairs_Å": {"Mg–Mg": 2.86, "Mg–Al": 2.88, "Al–Al": 2.89, "Ga–Al": 3.31, "Mg–Ga": 3.36, "Ga–Ga": 3.42}, "lowest_mixture_of_other_formulas": [{"formula": "MgAl2O4", "space_group": "Fd-3m", "share_of_atoms": 0.5, "formation_energy_eV_per_atom": -3.254, "structure_is_from": "the Materials Project"}, {"formula": "MgGa2O4", "space_group": "P4_122", "share_of_atoms": 0.5, "formation_energy_eV_per_atom": -2.393, "structure_is_from": "OQMD"}], "energy_above_that_mixture_meV_per_atom": 2}, "structure": {"cell": {"a": 5.724, "b": 5.784, "c": 8.156}, "sites": [["Mg", "4c", 0.25, 0.25, 0.25], ["Ga", "4e", 0, 0.25, 0.635], ["Al", "4a", 0, 0, 0], ["O", "8h", 0, 0.0073, 0.2308], ["O", "8i", 0.2289, 0.25, 0.9993]], "relaxed_in": "r²SCAN", "before_relaxation": {"source": "a calculated one from the Alexandria database", "space_group": "Imma", "cell": {"a": 5.79, "b": 5.857, "c": 8.251}, "sites": [["Mg", "4c", 0.25, 0.25, 0.25], ["Ga", "4e", 0, 0.25, 0.6359], ["Al", "4a", 0, 0, 0], ["O", "8h", 0, 0.0076, 0.2303], ["O", "8i", 0.2286, 0.25, 0.9994]]}}, "notes_on_the_results": {"notes": ["Through its 6 O, Mg shares edges with 2 Mg and 4 Al, and corners with 6 Ga. Through its 4 O, Ga shares corners with 6 Mg and 6 Al. Through its 6 O, Al shares edges with 4 Mg and 2 Al, and corners with 6 Ga.", "The formation energy is relative to hcp Mg, α-Ga, fcc Al and O₂ molecules.", "The crystal lies 18 meV per atom above another structure of this formula, one from OQMD in space group P4_122. That structure has a formation energy of −2.840 eV per atom and 9.6 Å³ per atom, and is listed with 28 atoms in its primitive cell. On its own mesh of k-points, that structure's gap is 4.5 eV in r²SCAN.", "No moments survive from a start with parallel spins.", "The band gap is indirect, from a point near k = (0, 0.28, 0) to Γ. The least direct gap lies at Γ. Here k is in the reciprocal axes of the conventional cell."]}, "run_times": {"relaxation_and_ground_state": ["The learned potential PET-MAD, first guess at the structure, which DFT may not use (14 atoms): 16 s on 4 vCPUs (AMD EPYC).", "r²SCAN single point, 2 runs (14 atoms): 10 s (4×4×4 k-mesh, spin-polarised) and 12 s (300 k-points) on 4 vCPUs (AMD EPYC).", "r²SCAN relaxation (14 atoms, 4×4×4 k-mesh, 5 steps): 13 s on 4 vCPUs (AMD EPYC).", "r²SCAN single point with band energies, 2 runs (14 atoms, 4×4×4 k-mesh): 7 s (bands at 11 k-points) and 13 s (bands at 93 k-points) on 4 vCPUs (AMD EPYC).", "Together these used 4.7 vCPU-minutes."]}}